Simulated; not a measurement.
{"formula": "SrB2O4", "space_group": "Cc", "property": "electric field gradients and quadrupole couplings", "method": {"name": "r²SCAN", "program": "dft", "known_error": "In our tests on 74 crystals, 83 quadrupole couplings of various elements lay typically 10% from the measured ones, and within 25% four times in five, though small ones can be far off."}, "notes": ["The gradients are for atoms at rest. Vzz is the tensor's principal value of largest size. A coupling is the size of eQVzz/h, for the isotope's tabulated quadrupole moment Q (Stone, IAEA, INDC(NDS)-0833, 2021). A site's number counts its element's sites in the structure's order.", "The remaining notes are on the crystal's structure and ground state.", "The gap in r²SCAN is typically 20 to 30% too narrow, by our tests."], "caution": "Some of these results are doubtful; see the notes after them.", "values": {"sites": {"Sr": {"Vzz_1e21_V_per_m2": -7.47, "asymmetry": 0.5, "isotope": "87Sr", "quadrupole_coupling_size_MHz": 55.1, "highest_NQR_line_MHz": 9.0}, "B1": {"Vzz_1e21_V_per_m2": -0.41, "asymmetry": 0.94, "Vzz_axis": "at 25° to its shortest bond (to O)", "isotope": "11B", "quadrupole_coupling_size_MHz": 0.405, "highest_NQR_line_MHz": 0.231}, "B2": {"Vzz_1e21_V_per_m2": 2.53, "asymmetry": 0.48, "Vzz_axis": "at 90° to its shortest bond (to O)", "isotope": "11B", "quadrupole_coupling_size_MHz": 2.48, "highest_NQR_line_MHz": 1.29}, "O1": {"Vzz_1e21_V_per_m2": -5.2, "asymmetry": 0.4, "isotope": "17O", "quadrupole_coupling_size_MHz": 3.22, "highest_NQR_line_MHz": 0.937}, "O2": {"Vzz_1e21_V_per_m2": 8.6, "asymmetry": 0.79, "isotope": "17O", "quadrupole_coupling_size_MHz": 5.32, "highest_NQR_line_MHz": 1.46}, "O3": {"Vzz_1e21_V_per_m2": 8.5, "asymmetry": 0.33, "isotope": "17O", "quadrupole_coupling_size_MHz": 5.26, "highest_NQR_line_MHz": 1.55}, "O4": {"Vzz_1e21_V_per_m2": 6.87, "asymmetry": 0.58, "isotope": "17O", "quadrupole_coupling_size_MHz": 4.25, "highest_NQR_line_MHz": 1.21}}}, "structure": {"cell": {"a": 5.372, "b": 12.472, "c": 4.822, "beta": 106.81}, "sites": [["Sr", "4a", 0, 0.1521, 0], ["B", "4a", 0.0806, 0.4811, 0.9068], ["B", "4a", 0.3151, 0.1308, 0.6001], ["O", "4a", 0.1295, 0.2056, 0.5457], ["O", "4a", 0.2357, 0.4894, 0.7045], ["O", "4a", 0.3497, 0.0553, 0.8164], ["O", "4a", 0.4764, 0.1278, 0.4192]], "relaxed_in": "r²SCAN", "starting_structure": "a calculated one from the Open Quantum Materials Database"}, "ground_state": {"method": "r²SCAN", "program": "dft", "energy_above_hull_meV_per_atom": 49, "magnetic_order": "none"}, "notes_on_the_results": {"notes": ["By Löwdin's projections, B1's p orbital along the axis of Vzz holds 0.59 electrons, and the two across it 0.58 each on average; B2's p orbital along the axis of Vzz holds 0.56 electrons, and the two across it 0.64 each on average. These counts move charge from anions to cations, so they compare only between sites with like neighbours, and to about 0.03 electron. In our tests an imbalance of under 0.2 electron followed the gradient poorly.", "Where the asymmetry is near 1, Vzz's sign and axis say little.", "The remaining notes are on the crystal's structure and ground state.", "The crystal lies 49 meV per atom above another structure of this formula, one built by analogy with a form of SrB₂S₄, in space group P2_1/c.", "Another structure of this formula, a measured one (COD 2004652) in space group Pbcn, lies 41 meV per atom below the crystal."]}, "run_times": {"this_property": ["r²SCAN single point with electric field gradients (14 atoms, 240 k-points): 26 s on 4 vCPUs (Intel Xeon).", "r²SCAN single point (14 atoms, 240 k-points): 30 s on 4 vCPUs (AMD EPYC).", "Together these used 3.7 vCPU-minutes."]}}